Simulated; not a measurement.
{"title": "First ligand exchange, on chlorinated α-Al₂O₃(0001), with 5.1 terminal Cl and 5.1 bridging OH per nm²: Zr(NMe₂)₄ binds at O–H and loses NMe₂ as HNMe₂", "sort": "first ligand exchange", "process": "Steps of this sort occur in a precursor's half-cycle of atomic layer deposition. These molecules and this surface are one of many combinations that were calculated for comparison, and need not be a working process.", "equation": "O–H* + Zr(NMe₂)₄ → O–Zr(NMe₂)₃* + HNMe₂", "notation": "A star marks what is bound to the surface. NMe₂ is dimethylamido.", "surface": "chlorinated α-Al₂O₃(0001), with 5.1 terminal Cl and 5.1 bridging OH per nm²", "molecules": ["Zr(NMe₂)₄, tetrakis(dimethylamido)zirconium (TDMAZ)", "HNMe₂, dimethylamine"], "series": [{"series": "on several surfaces: Zr(NMe₂)₄ binds at X–H and loses NMe₂ as HNMe₂", "what_changes": "the surface", "here": "chlorinated α-Al₂O₃(0001), with 5.1 terminal Cl and 5.1 bridging OH per nm²"}, {"series": "on chlorinated α-Al₂O₃(0001), with 5.1 terminal Cl and 5.1 bridging OH per nm²: M(NMe₂)₄ binds at O–H and loses NMe₂ as HNMe₂", "what_changes": "the central atom M", "here": "Zr"}, {"series": "on chlorinated α-Al₂O₃(0001), with 5.1 terminal Cl and 5.1 bridging OH per nm²: ZrL₄ binds at O–H and loses L as HL", "what_changes": "the ligand L", "here": "NMe₂"}, {"series": "on chlorinated α-Al₂O₃(0001), with 5.1 terminal Cl and 5.1 bridging OH per nm²: a precursor of Zr binds at O–H and loses NMe₂ as HNMe₂", "what_changes": "the rest of the precursor", "here": "Zr(NMe₂)₄"}], "method": {"slab": "The slab was cut from the bulk crystal, with 4 Al–O₃–Al layers, of which the lowest is held. One HCl was split at each outer Al. Its back has the same ending, which is held too. The cell has r²SCAN+rVV10's own lattice constants. For this record DFT relaxed all but the 49 held atoms of the slab's 168 (Al₅₆H₁₄O₈₄Cl₁₄), in a periodic cell of 12.58 by 12.58 Å at 120° (1.37 nm²) that is 32.5 Å high.", "dft": "Plane-wave PAW DFT in our DFT code, with a cutoff of 540 eV (around which the plane waves fade out), the Γ point alone, Gaussian smearing of 0.01 eV and a dipole correction. Each gas is one molecule in a box, at the same cutoff. Structures were converged on r²SCAN+rVV10's own forces, to 0.03 eV/Å unless a doubt says otherwise, by our optimiser, in which a learned potential only chooses the next point. Each energy is then a single point with a search for lower electronic states, magnetic ones included. The values in HSE06-D3(BJ), rev-vdW-DF2, RPBE and ωB97M-V are such single points on r²SCAN+rVV10's structures, and not those methods' own minima or saddles. RPBE has no dispersion term, so can put a state that dispersion binds, as it does a large adsorbed molecule, far too high.", "search": "Paths were searched with the potential PET-MAD (PET-MAD-S 1.6, learned from r²SCAN without spin), with D3(BJ) added. From 12 choices of reacting atoms it relaxed 204 poses with the bonds half made, tried to climb from 32 of them to saddles, and drove the bonds from 20 other starts, and found 11 paths, repeats included. The choices were of these sorts: at an OH bonded to three Al, with that group's own hydrogen; at an O atom bonded to three Al, with the proton of a neighbour, an OH bonded to three Al; at an OH bonded to three Al, with that group's own hydrogen, from a start that also touches an O atom bonded to three Al. A second learned potential made 173 further searches for saddles and relaxed 200 poses of the adsorbed gas. 5 of the lowest paths were then tried in DFT. The record gives one that runs downhill from the gas if there is one, and otherwise the lowest, preferring those without side reactions. Each saddle has a negative curvature in DFT, and was followed down on both sides. A lower path, or another reaction altogether, may exist. Any barrier between the gas and the path's start wasn't searched for in DFT.", "zero_point_terms": "They are harmonic, from the vibrations of 18 atoms at and around the reacting bonds, with all the others held. Each is for r²SCAN+rVV10's own states, and needn't suit a method whose value is between others. None is given for a value whose free molecule isn't wholly among those atoms.", "warnings": "The optimiser's points go through the program's interface for dynamics, which can warn of a trajectory's energy whenever the search jumps to an unrelated structure. A real change of electronic state at a given structure shows against its single point, and is then listed as a doubt."}, "known_errors": ["This sort of step missed our check against measurements. Against 4 measured apparent activation energies, of silanes with silica's OH and of water with Al–CH₃, with zero-point terms added, r²SCAN+rVV10 was off by 0.27 eV on average (31% of their mean size), and too low in 2. On the same structures the error was 0.26 eV (30%) in HSE06-D3(BJ), 0.28 eV (33%) in rev-vdW-DF2, 0.48 eV (56%) in RPBE. Of 5 differences over 0.3 eV between those cases, r²SCAN+rVV10 had the right sign in 3, and was off by 0.45 eV (55%) on average. One reference was measured in supercritical CO₂, and one is our slope through two measured rates. No barrier of a metal precursor, or on a nitride, was checked. As a rough test of energies, one molecule's ligand exchanges in r²SCAN+rVV10 released this share of a whole cycle's measured heat, which includes the film's condensation: 72% for Al₂O₃.", "In 97 random steps of this kind, searched with one potential, a second search with twice the tries found a path more than 0.1 eV lower, or one with no barrier, in 16, where barriers averaged 0.9 eV. Three slower ones hadn't ended, and neither search can find a mechanism that wasn't among its routes.", "On our structures, mostly of non-metals, VASP's single points repeated 133 of r²SCAN+rVV10's barriers to 0.008 eV on average (1% of their mean size), and 159 reaction energies to 0.012 eV (1%). A finer k-mesh moved such values by under 0.01 eV on average (under 1%), and by 0.17 eV at most.", "Energies are electronic ones, extrapolated to no smearing, with no zero-point, thermal or entropy terms and no spin–orbit coupling. They hold for this slab and coverage, and the slab's size wasn't varied for this case."], "doubts": ["Some of these results are doubtful; see the notes after them."], "reacting_bonds": {"site_and_mechanism": "at an OH bonded to three Al, with that group's own hydrogen", "bonds_to_form": ["H157–N180", "Zr169–O145"], "bonds_to_break": ["O145–H157"], "bonds_free_to_break_or_stay": ["Zr169–N180"]}, "outcome": "Two saddles were found on the path.", "values": [{"quantity": "barrier", "definition": "The energy of saddle 2 less that of intermediate 2. It's the path's largest rise from a minimum to a later saddle.", "eV": {"r²SCAN+rVV10": 3.55, "HSE06-D3(BJ)": 3.63, "rev-vdW-DF2": 3.48, "RPBE": 5.02, "ωB97M-V": 3.48}, "agreement": "The slab's 4 methods with dispersion span 0.15 eV, or 4% of r²SCAN+rVV10's value.", "zero_point_term_to_add_eV": {"r²SCAN+rVV10": -0.04}}, {"quantity": "saddle's energy from the gas", "definition": "The energy of saddle 2 less that of the reactants apart. It's negative where the saddle lies below the gas's level.", "eV": {"r²SCAN+rVV10": 0.9, "HSE06-D3(BJ)": 0.97, "rev-vdW-DF2": 1.05, "RPBE": 3.72, "ωB97M-V": 0.73}, "agreement": "The slab's 4 methods with dispersion agree on the sign, and span 0.32 eV, or 36% of r²SCAN+rVV10's value. RPBE, without dispersion, has the same sign as r²SCAN+rVV10."}, {"quantity": "reverse barrier", "definition": "The energy of saddle 1 less that of intermediate 2. It's the largest such rise on the way back from the path's end.", "eV": {"r²SCAN+rVV10": 2.81, "HSE06-D3(BJ)": 2.76, "rev-vdW-DF2": 2.74, "RPBE": 3.46, "ωB97M-V": 2.79}, "agreement": "The slab's 4 methods with dispersion span 0.07 eV, or 2% of r²SCAN+rVV10's value.", "zero_point_term_to_add_eV": {"r²SCAN+rVV10": -0.11}}, {"quantity": "adsorption energy", "definition": "The energy of the adsorbed complex less that of the reactants apart. It's negative where the gas binds, before it reacts. Only places near the reacting sites were searched.", "eV": {"r²SCAN+rVV10": -1.34, "HSE06-D3(BJ)": -1.37, "rev-vdW-DF2": -1.04, "RPBE": 1.42, "ωB97M-V": -1.48}, "agreement": "The slab's 4 methods with dispersion agree on the sign, and span 0.44 eV, or 33% of r²SCAN+rVV10's value. RPBE, without dispersion, has the opposite sign to r²SCAN+rVV10."}, {"quantity": "reaction energy", "definition": "The energy of the products apart less that of the reactants apart. It's negative where the step releases energy. The surface after was relaxed from this path's end, and may not be in its lowest form.", "eV": null, "withheld_because": ["The surface after the step isn't the equation's product, since Zr169–O145 parted again as it relaxed."]}, {"quantity": "reaction energy to the lowest product found", "definition": "The same equation's energy, to the lowest product of a separate search over sites and conformers, which a learned potential proposed and DFT relaxed. No path to that product was calculated. This case's series take this value. Its route or site, before it relaxed: at an OH bonded to three Al, with that group's own hydrogen. In it O145 is bonded to Al152, Al120, Al116 and Zr169; Zr169 is bonded to N180, N189, N198, O145 and Cl164.", "eV": {"r²SCAN+rVV10": -1.06, "HSE06-D3(BJ)": -1.19, "rev-vdW-DF2": -0.74, "RPBE": 1.81, "ωB97M-V": -1.25}, "agreement": "The slab's 4 methods with dispersion agree on the sign, and span 0.51 eV, or 48% of r²SCAN+rVV10's value. RPBE, without dispersion, has the opposite sign to r²SCAN+rVV10."}, {"quantity": "reaction energy before anything leaves", "definition": "The energy of the path's end less that of the reactants apart.", "eV": {"r²SCAN+rVV10": 0.79, "HSE06-D3(BJ)": 0.84, "rev-vdW-DF2": 0.89, "RPBE": 3.25, "ωB97M-V": 0.66}, "agreement": "The slab's 4 methods with dispersion agree on the sign, and span 0.23 eV, or 29% of r²SCAN+rVV10's value. RPBE, without dispersion, has the same sign as r²SCAN+rVV10."}, {"quantity": "desorption energy of what leaves", "definition": "The energy of the products apart less that of the path's end. It includes the surface's relaxation afterwards, and no barrier to it was searched for.", "eV": null, "withheld_because": ["The surface after the step isn't the equation's product, since Zr169–O145 parted again as it relaxed."]}], "rate_constants": {"about": "log₁₀ of rates in s⁻¹ over one saddle at one site, by harmonic transition-state theory. Each takes its method's energies, and r²SCAN+rVV10's quantum vibrations of the atoms that the zero-point terms cover, with those under 50 cm⁻¹ raised to that. The spread is that of the methods with dispersion. It isn't the whole error, since tunnelling, other paths, anharmonic motion and the other atoms' entropy are left out. None is given where a barrier is too low for the theory, or from a molecule that the method binds by under 3kT. They haven't been checked against measurements, and aren't rates of growth or etching.", "tables": [{"of": "From intermediate 2 over saddle 2.", "rates": [{"celsius": 100, "log10_per_second": {"r²SCAN+rVV10": -34.9, "HSE06-D3(BJ)": -35.9, "rev-vdW-DF2": -33.9, "RPBE": -54.7, "ωB97M-V": -33.9}, "spread_in_decades": 2.0}, {"celsius": 200, "log10_per_second": {"r²SCAN+rVV10": -24.8, "HSE06-D3(BJ)": -25.6, "rev-vdW-DF2": -24.0, "RPBE": -40.4, "ωB97M-V": -24.0}, "spread_in_decades": 1.6}, {"celsius": 300, "log10_per_second": {"r²SCAN+rVV10": -18.2, "HSE06-D3(BJ)": -18.8, "rev-vdW-DF2": -17.5, "RPBE": -31.1, "ωB97M-V": -17.6}, "spread_in_decades": 1.3}, {"celsius": 400, "log10_per_second": {"r²SCAN+rVV10": -13.6, "HSE06-D3(BJ)": -14.1, "rev-vdW-DF2": -13.0, "RPBE": -24.6, "ωB97M-V": -13.0}, "spread_in_decades": 1.1}]}]}, "notes": ["Where two minima follow each other on the path, the saddle between them wasn't located. They can differ in conformation or in bonding."], "states": {"about": "All of these are r²SCAN+rVV10's, unless a key names another method. An atom's number is its place in the cell, and a bonded neighbour is any atom within about 1.3 times the sum of the covalent radii, which at a saddle can be a mere contact. Energies count from the surface before the step, with any arriving gas far away. An imaginary wavenumber is from DFT's curvature along a direction that the optimiser's model gave, so its size is a lower limit. Stiff vibrations are the harmonic ones above 1300 cm⁻¹, of the atoms around the reacting bonds alone. A slab's gap and edges are those of the whole thin slab at its k-points, surface states and underside included, so they aren't the material's own. Where a molecule has no bound empty level, its LUMO is a state of its box. The dipole is the whole cell's, and is positive where its positive end is on top.", "in_order": [{"state": "the surface before the step", "is": "a minimum", "lengths_Å": {"O145–H157": 0.97}, "stiff_vibrations_per_cm": [3631], "bonded_neighbours_Å": {"O145": "H157 0.97, Al152 1.84, Al120 1.93, Al116 2.12", "H157": "O145 0.97"}, "bader_charges_e": {"O145": -1.52, "H157": 0.62}, "gap_eV": {"r²SCAN+rVV10": 5.95, "HSE06-D3(BJ)": 6.88}, "band_edges_from_the_vacuum_eV": {"r²SCAN+rVV10": {"highest_filled": -8.77, "lowest_empty": -2.81}, "HSE06-D3(BJ)": {"highest_filled": -9.45, "lowest_empty": -2.58}}, "dipole_e_Å": -0.01}, {"state": "the arriving gas", "is": "a molecule of ZrC₈H₂₄N₄", "lengths_Å": {"Zr169–N180": 2.06}, "bonded_neighbours_Å": {"Zr169": "N198 2.06, N180 2.06, N189 2.06, N171 2.06", "N180": "C179 1.44, C181 1.45, Zr169 2.06"}, "bader_charges_e": {"Zr169": 2.36, "N180": -1.26}, "homo_lumo_gap_eV": {"r²SCAN+rVV10": 4.14, "HSE06-D3(BJ)": 4.75}}, {"state": "the adsorbed complex", "is": "a minimum off the path, the lowest that was found with the gas whole, which may lie at another site", "energy_eV": -1.34, "lengths_Å": {"Zr169–N180": 2.42, "N180–Al152": 1.95, "Zr169–Cl164": 2.67}, "bonded_neighbours_Å": {"Al152": "O136 1.77, O128 1.78, O145 1.94, N180 1.95, Cl164 2.65", "Cl164": "Al152 2.65, Zr169 2.67", "Zr169": "N171 2.01, N198 2.03, N189 2.08, N180 2.42, Cl164 2.67, C181 2.77, C172 2.83", "N180": "C179 1.47, C181 1.48, Al152 1.95, Zr169 2.42"}, "bader_charges_e": {"Al152": 2.56, "Cl164": -0.76, "Zr169": 2.35, "N180": -1.42, "sum over the atoms from the gas": 0.01}, "gap_eV": {"r²SCAN+rVV10": 3.14, "HSE06-D3(BJ)": 3.98}, "dipole_e_Å": 0.89, "other_bonds_since_the_reactants": "Al152–N180 and Cl164–Zr169 formed, and Al152–Cl164 parted"}, {"state": "the path's start", "is": "a minimum", "energy_eV": -0.43, "lengths_Å": {"H157–N180": 5.35, "Zr169–O145": 6.96, "O145–H157": 0.97, "Zr169–N180": 2.06}}, {"state": "saddle 1", "is": "a saddle", "energy_eV": 0.16, "lengths_Å": {"H157–N180": 2.35, "Zr169–O145": 4.93, "O145–H157": 0.99, "Zr169–N180": 2.15}, "angles_deg": {"O145–H157–N180": 152, "Zr169–N180–H157": 127, "H157–O145–Zr169": 21, "N180–Zr169–O145": 30}, "imaginary_wavenumber_per_cm": 48, "bonded_neighbours_Å": {"O145": "H157 0.99, Al152 1.81, Al120 1.95", "H157": "O145 0.99", "Zr169": "N189 2.04, N198 2.04, N171 2.06, N180 2.15, C197 2.82, C188 2.85", "N180": "C181 1.46, C179 1.46, Zr169 2.15"}, "bader_charges_e": {"O145": -1.52, "H157": 0.61, "Zr169": 2.36, "N180": -1.23}, "gap_eV": {"r²SCAN+rVV10": 2.86, "HSE06-D3(BJ)": 3.7}, "dipole_e_Å": 0.71, "other_bonds_since_the_reactants": "Al116–O145 parted"}, {"state": "intermediate 1", "is": "a minimum", "energy_eV": -2.43, "lengths_Å": {"H157–N180": 1.02, "Zr169–O145": 6.48, "O145–H157": 4.2, "Zr169–N180": 2.28}}, {"state": "intermediate 2", "is": "a minimum", "energy_eV": -2.65, "lengths_Å": {"H157–N180": 1.02, "Zr169–O145": 6.28, "O145–H157": 4.28, "Zr169–N180": 2.33}, "bonded_neighbours_Å": {"O145": "Al152 1.73, Al120 1.79, Al116 1.87", "H157": "N180 1.02", "Zr169": "N189 2.01, N171 2.02, N198 2.04, N180 2.33, C188 2.79, C170 2.89", "N180": "H157 1.02, C181 1.48, C179 1.48, Zr169 2.33"}, "bader_charges_e": {"O145": -1.72, "H157": 0.42, "Zr169": 2.32, "N180": -1.15}, "gap_eV": {"r²SCAN+rVV10": 4.03, "HSE06-D3(BJ)": 4.96}, "dipole_e_Å": 2.19}, {"state": "saddle 2", "is": "a saddle", "energy_eV": 0.9, "lengths_Å": {"H157–N180": 1.02, "Zr169–O145": 2.52, "O145–H157": 3.1, "Zr169–N180": 2.47}, "angles_deg": {"O145–H157–N180": 89, "Zr169–N180–H157": 103, "H157–O145–Zr169": 61, "N180–Zr169–O145": 81}, "imaginary_wavenumber_per_cm": 140, "bonded_neighbours_Å": {"O145": "Al152 1.70, Zr169 2.52", "H157": "N180 1.02", "Zr169": "N171 2.03, N189 2.08, N198 2.08, N180 2.47, O145 2.52, Cl164 3.04", "N180": "H157 1.02, C179 1.47, C181 1.48, Zr169 2.47"}, "bader_charges_e": {"O145": -1.6, "H157": 0.38, "Zr169": 2.38, "N180": -1.11}, "gap_eV": {"r²SCAN+rVV10": 2.41, "HSE06-D3(BJ)": 3.16}, "dipole_e_Å": 0.68, "other_bonds_since_the_reactants": "Cl164–Zr169 formed, and Al116–O145 and Al120–O145 parted"}, {"state": "the path's end", "is": "a minimum", "energy_eV": 0.79, "lengths_Å": {"H157–N180": 1.02, "Zr169–O145": 2.18, "O145–H157": 3.0, "Zr169–N180": 2.47}, "bonded_neighbours_Å": {"O145": "Al152 1.70, Zr169 2.18", "H157": "N180 1.02", "Zr169": "N171 2.05, N189 2.09, N198 2.10, N180 2.47, O145 2.18", "N180": "H157 1.02, C179 1.47, C181 1.47, Zr169 2.47"}, "bader_charges_e": {"O145": -1.56, "H157": 0.38, "Zr169": 2.44, "N180": -1.1}, "gap_eV": {"r²SCAN+rVV10": 1.64, "HSE06-D3(BJ)": 2.45}, "dipole_e_Å": 0.41, "other_bonds_since_the_reactants": "Al116–O145 and Al120–O145 parted"}, {"state": "the surface after the step", "is": "a minimum", "lengths_Å": {"Zr169–O145": 4.86}, "bonded_neighbours_Å": {"O145": "Al152 1.72, Al120 1.78, Al116 1.86", "Zr169": "N198 2.00, N189 2.01, N171 2.02, Cl164 2.92, Cl166 3.07"}, "bader_charges_e": {"O145": -1.72, "Zr169": 2.28}, "gap_eV": {"r²SCAN+rVV10": 3.83, "HSE06-D3(BJ)": 4.68}, "band_edges_from_the_vacuum_eV": {"r²SCAN+rVV10": {"highest_filled": -5.35, "lowest_empty": -1.53}, "HSE06-D3(BJ)": {"highest_filled": -5.98, "lowest_empty": -1.31}}, "dipole_e_Å": 1.25, "other_bonds_since_the_reactants": "Cl164–Zr169 and Cl166–Zr169 formed"}, {"state": "the leaving gas", "is": "a molecule of C₂H₇N", "lengths_Å": {"H157–N180": 1.01}, "bonded_neighbours_Å": {"H157": "N180 1.01", "N180": "H157 1.01, C181 1.45, C179 1.45"}, "bader_charges_e": {"H157": 0.34, "N180": -1.03}, "homo_lumo_gap_eV": {"r²SCAN+rVV10": 5.15, "HSE06-D3(BJ)": 5.6}}]}, "structures": {"about": "Positions in Å of the reacting groups and the atoms that hold them, with the vacuum along +z. The slab is periodic in its plane, so two bonded atoms may be printed a cell apart. The minima and saddles are r²SCAN+rVV10's.", "the path's start": "Al116 -2.73 6.74 14.00; Al120 -0.84 4.57 14.34; O145 -1.21 6.16 15.36; Al152 0.15 7.29 15.90; H157 -1.75 6.05 16.16; Cl164 0.10 7.39 17.98; Zr169 -2.05 6.73 22.25; C170 -4.16 4.68 21.77; N171 -3.84 6.06 21.47; C172 -4.93 6.74 20.82; H173 -4.34 4.09 20.86; H174 -3.34 4.20 22.32; H175 -5.06 4.59 22.40; H176 -5.16 6.30 19.83; H177 -4.69 7.80 20.66; H178 -5.86 6.70 21.41; C179 0.88 6.34 21.47; N180 -0.45 5.79 21.35; C181 -0.47 4.59 20.54; H182 1.33 6.58 20.49; H183 0.87 7.25 22.07; H184 1.57 5.63 21.97; H185 -1.48 4.18 20.48; H186 0.19 3.81 20.95; H187 -0.13 4.79 19.51; C188 -1.86 9.20 20.69; N189 -1.87 8.77 22.08; C190 -1.63 9.86 22.99; H191 -2.03 8.35 20.02; H192 -0.90 9.65 20.40; H193 -2.66 9.93 20.48; H194 -1.63 9.50 24.02; H195 -0.66 10.35 22.80; H196 -2.40 10.64 22.91; C197 -3.11 6.58 25.03; N198 -1.93 6.26 24.24; C199 -0.93 5.56 25.01; H200 -3.86 7.09 24.42; H201 -3.58 5.68 25.45; H202 -2.86 7.25 25.87; H203 -0.07 5.32 24.38; H204 -0.58 6.17 25.86; H205 -1.32 4.62 25.43", "saddle 1": "Al116 -2.78 6.76 13.98; Al120 -0.81 4.59 14.46; O145 -1.04 6.08 15.70; Al152 0.23 7.35 15.95; H157 -1.29 5.74 16.60; Cl164 0.85 8.22 17.80; Zr169 -1.36 5.94 20.62; C170 -3.69 4.22 21.48; N171 -3.35 5.54 20.97; C172 -4.53 6.37 20.87; H173 -4.37 3.69 20.81; H174 -2.79 3.61 21.60; H175 -4.18 4.28 22.47; H176 -5.26 5.95 20.16; H177 -4.27 7.37 20.52; H178 -5.04 6.47 21.84; C179 0.72 5.13 18.71; N180 -0.74 5.03 18.77; C181 -1.18 3.64 18.78; H182 1.12 5.09 17.68; H183 1.07 6.07 19.13; H184 1.21 4.31 19.25; H185 -2.20 3.57 19.15; H186 -0.54 3.00 19.40; H187 -1.20 3.18 17.78; C188 -1.90 8.60 19.77; N189 -0.97 7.93 20.66; C190 -0.10 8.84 21.37; H191 -2.47 7.87 19.19; H192 -1.38 9.24 19.05; H193 -2.63 9.22 20.31; H194 0.57 8.28 22.03; H195 0.52 9.42 20.68; H196 -0.67 9.56 21.98; C197 -0.67 5.52 23.32; N198 -0.26 4.97 22.04; C199 0.64 3.85 22.18; H200 -1.39 6.34 23.18; H201 -1.17 4.77 23.95; H202 0.18 5.93 23.88; H203 0.91 3.44 21.21; H204 1.57 4.14 22.69; H205 0.19 3.04 22.78", "saddle 2": "Al116 -2.81 6.78 13.94; Al120 -0.79 4.53 14.39; O145 -0.95 6.23 16.69; Al152 0.22 7.32 16.10; H157 0.14 4.06 18.60; Cl164 1.26 8.21 17.86; Zr169 -1.00 6.65 19.17; C170 -2.53 4.45 20.64; N171 -2.59 5.79 20.09; C172 -3.80 6.46 20.52; H173 -3.50 3.94 20.55; H174 -1.81 3.82 20.11; H175 -2.27 4.46 21.71; H176 -4.69 5.97 20.09; H177 -3.80 7.50 20.21; H178 -3.91 6.42 21.62; C179 1.88 5.03 18.42; N180 0.63 4.78 19.13; C181 0.95 4.21 20.45; H182 2.52 4.14 18.40; H183 1.66 5.38 17.41; H184 2.44 5.82 18.93; H185 1.58 4.92 20.99; H186 1.49 3.27 20.34; H187 0.05 4.06 21.04; C188 -1.77 9.32 17.89; N189 -1.69 8.61 19.12; C190 -1.65 9.54 20.23; H191 -1.94 8.63 17.07; H192 -0.85 9.89 17.68; H193 -2.60 10.06 17.91; H194 -1.69 9.01 21.18; H195 -0.75 10.16 20.22; H196 -2.52 10.22 20.19; C197 -0.65 6.88 22.30; N198 -0.05 7.00 20.99; C199 1.30 7.52 21.15; H200 -1.69 6.58 22.24; H201 -0.11 6.14 22.93; H202 -0.60 7.83 22.85; H203 1.87 7.51 20.23; H204 1.28 8.57 21.51; H205 1.86 6.95 21.91", "the path's end": "Al116 -2.81 6.78 13.91; Al120 -0.79 4.47 14.29; O145 -0.78 6.53 17.22; Al152 0.32 7.43 16.29; H157 0.01 4.13 18.82; Cl164 1.53 8.48 17.85; Zr169 -0.99 6.84 19.37; C170 -2.78 4.76 20.82; N171 -2.66 6.11 20.30; C172 -3.75 6.93 20.81; H173 -3.79 4.36 20.66; H174 -2.10 4.07 20.32; H175 -2.58 4.72 21.90; H176 -4.72 6.56 20.44; H177 -3.63 7.96 20.49; H178 -3.79 6.90 21.91; C179 1.75 5.15 18.78; N180 0.46 4.84 19.40; C181 0.71 4.25 20.73; H182 2.44 4.30 18.83; H183 1.59 5.43 17.74; H184 2.21 5.99 19.29; H185 1.29 4.95 21.31; H186 1.25 3.30 20.64; H187 -0.23 4.07 21.25; C188 -1.70 9.50 17.95; N189 -1.50 8.86 19.21; C190 -1.31 9.85 20.25; H191 -1.96 8.76 17.20; H192 -0.79 10.03 17.61; H193 -2.51 10.26 18.01; H194 -1.24 9.38 21.23; H195 -0.40 10.45 20.09; H196 -2.16 10.56 20.27; C197 -0.45 7.02 22.45; N198 0.09 7.23 21.13; C199 1.41 7.81 21.26; H200 -1.45 6.59 22.41; H201 0.18 6.34 23.05; H202 -0.51 7.96 23.02; H203 1.88 7.99 20.30; H204 1.36 8.78 21.79; H205 2.08 7.17 21.85"}, "notes_on_the_results": {"doubts": ["The path's start lies 0.91 eV above the adsorbed complex. No path up to it was converged, so a higher saddle may lie there. Or a much easier way may start from that complex.", "What leaves is still bonded at the path's end (Zr169–N180), yet its leaving costs little or nothing. The surface's rearrangement afterwards probably hides that cost, so the desorption energy and the largest rise may be far too low.", "Another proposed path, which might be lower, came to nothing in DFT. What stays took another site.", "The barrier counts from intermediate 2, in which a bond has already changed, and which lies 1.31 eV below the whole adsorbed gas."]}, "run_times": ["search for the step's paths with the learned potential PET-MAD and D3(BJ) (205 atoms): 12,491 s on 16 vCPUs (AMD EPYC).", "first guesses at the step's saddles with the learned potential PET-MAD and D3(BJ) (205 atoms): 996 s on 16 vCPUs (AMD EPYC).", "searches for saddles and their ends with a learned potential, and not DFT, 3 runs (205 atoms): 41 to 1,102 s each on one shared H100.", "turning groups about their bonds, with no energies: 4 s on 4 vCPUs (Intel Xeon).", "relaxations with a learned potential, and not DFT, 2 runs (195 to 205 atoms): 78 to 79 s each on one shared H100.", "checks of the proposed structures with the learned potential PET-MAD and D3(BJ), 2 runs (205 atoms): 107 to 1,385 s each on 8 vCPUs (AMD EPYC, Intel Xeon).", "r²SCAN+rVV10 relaxation in our DFT code, with the learned potential PET-MAD choosing the steps, 9 runs (168 to 205 atoms): 70 to 1,777 s each on 16 vCPUs (AMD EPYC, Intel Xeon).", "r²SCAN+rVV10 single point in our DFT code, with a search for lower electronic states, 15 runs (168 to 205 atoms): 97 to 228 s each on 16 vCPUs (AMD EPYC, Intel Xeon, Intel Xeon 6975P-C).", "r²SCAN+rVV10 relaxation of a molecule in our DFT code, with the learned potential PET-MAD choosing the steps (37 atoms): 56 s on 16 vCPUs (AMD EPYC).", "r²SCAN+rVV10 single point of a molecule in our DFT code, with a search for lower electronic states (37 atoms): 48 s on 16 vCPUs (AMD EPYC).", "r²SCAN+rVV10 search for saddles and their ends in our DFT code, with the learned potential PET-MAD choosing the steps (205 atoms): 9,505 s on 16 vCPUs (Intel Xeon).", "search for the lowest product with the learned potential PET-MAD and D3(BJ) (205 atoms): 784 s on 16 vCPUs (AMD EPYC).", "r²SCAN+rVV10 relaxation of a molecule in our DFT code, with the learned potential PET-MAD choosing the steps, 2 runs (10 atoms): 21 to 22 s each on 8 vCPUs (AMD EPYC).", "r²SCAN+rVV10 single point of a molecule in our DFT code, with a search for lower electronic states, 2 runs (10 atoms): 19 to 23 s each on 8 vCPUs (AMD EPYC).", "rev-vdW-DF2 single point in our DFT code, with a search for lower electronic states, 2 runs (168 to 195 atoms): 137 to 144 s each on 16 vCPUs (Intel Xeon).", "RPBE single point in our DFT code, with a search for lower electronic states, 2 runs (168 to 195 atoms): 37 to 106 s each on 16 vCPUs (AMD EPYC, Intel Xeon).", "HSE06-D3(BJ) single point in our DFT code, with a search for lower electronic states, 2 runs (168 to 195 atoms): 19 to 26 s each on one H100.", "ωB97M-V single point in our DFT code, with a search for lower electronic states, 2 runs (168 to 195 atoms): 34 to 39 s each on one H100.", "rev-vdW-DF2 single point of a molecule in our DFT code, with a search for lower electronic states (37 atoms): 21 s on 16 vCPUs (AMD EPYC).", "RPBE single point of a molecule in our DFT code, with a search for lower electronic states (37 atoms): 14 s on 16 vCPUs (AMD EPYC).", "HSE06-D3(BJ) single point of a molecule in our DFT code, with a search for lower electronic states (37 atoms): 14 s on one H200.", "ωB97M-V single point of a molecule in our DFT code, with a search for lower electronic states (37 atoms): 23 s on one H200.", "rev-vdW-DF2 single point of a molecule in our DFT code, with a search for lower electronic states (10 atoms): 22 s on 8 vCPUs (Intel Xeon).", "RPBE single point of a molecule in our DFT code, with a search for lower electronic states (10 atoms): 8 s on 8 vCPUs (AMD EPYC).", "HSE06-D3(BJ) single point of a molecule in our DFT code, with a search for lower electronic states (10 atoms): 16 s on 8 vCPUs (AMD EPYC).", "ωB97M-V single point of a molecule in our DFT code, with a search for lower electronic states (10 atoms): 64 s on 8 vCPUs (Intel Xeon).", "rev-vdW-DF2 single points on 6 structures in our DFT code, with a search for lower electronic states (205 atoms): 422 s on 16 vCPUs (AMD EPYC).", "RPBE single points on 6 structures in our DFT code, with a search for lower electronic states (205 atoms): 892 s on 16 vCPUs (Intel Xeon).", "HSE06-D3(BJ) single points on 6 structures in our DFT code, with a search for lower electronic states (205 atoms): 107 s on one H100.", "ωB97M-V single points on 6 structures in our DFT code, with a search for lower electronic states (205 atoms): 301 s on one H100.", "r²SCAN+rVV10 force constants by finite differences in our DFT code, 8 runs (37 to 205 atoms): 472 to 3,717 s each on 16 vCPUs (AMD EPYC, Intel Xeon).", "r²SCAN+rVV10 force constants by finite differences in our DFT code (10 atoms): 158 s on 8 vCPUs (AMD EPYC)."]}